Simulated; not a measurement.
{"formula": "Ba2CaSn2Sb4", "space_group": "C2/m", "property": "Mössbauer parameters", "of": {"nucleus": "119Sn"}, "method": {"name": "r²SCAN+rVV10", "program": "dft", "known_error": "In our tests its isomer shifts missed 27 measured ones by 0.12 mm/s on average, and its splittings were typically a quarter off, and too large for tin(II)."}, "notes": ["The parameters are for atoms at rest. Velocities are for the γ ray of 23.87 keV. The splitting has the sign of eQVzz, for the excited level's tabulated quadrupole moment Q of −132 mb (Stone, IAEA, INDC(NDS)-0833, 2021).", "The isomer shift is against CaSnO₃ or SnO₂, from the density at the nucleus by a straight line that is fitted to the measured shifts of 27 sites. How well it ranks similar crystals hasn't been tested.", "Spin–orbit coupling is left out, which can move the gradients at and beside Sn and Sb. In our tests it moved some heavy elements' by next to nothing, and Bi's in Bi₂Se₃ by over half.", "Where the asymmetry is near 1, the signs and Vzz's axis say little."], "structure": {"cell": {"a": 16.327, "b": 5.366, "c": 7.294, "beta": 107.86}, "sites": [["Ba", "4i", 0.1373, 0, 0.6048], ["Ca", "2a", 0, 0, 0], ["Sn", "4i", 0.3409, 0, 0.9741], ["Sb", "4i", 0.2069, 0, 0.1929], ["Sb", "4i", 0.4963, 0, 0.7124]], "relaxed_in": "r²SCAN+rVV10", "starting_structure": "a calculated one from the Alexandria database"}, "values": {"sites": {"Sn": {"isomer_shift_mm_per_s": 2.73, "quadrupole_splitting_mm_per_s": -0.9, "Vzz_1e21_V_per_m2": 9.57, "asymmetry": 0.93, "Vzz_axis": "towards a neighbouring Sb"}}}, "ground_state": {"method": "r²SCAN+rVV10", "program": "dft", "energy_above_hull_meV_per_atom": 56, "magnetic_order": "none"}, "notes_on_the_results": {"notes": ["By Löwdin's projections, Sn's valence shell holds 1.60 s and 2.37 p electrons, of which the p orbital along the axis of Vzz holds 0.74 electrons, and the two across it 0.82 each on average. These counts move charge from anions to cations, so they compare only between sites with like neighbours, and to about 0.03 electron. In our tests an imbalance of under 0.2 electron followed the gradient poorly. In a few test crystals an s electron was worth about +3.6 mm/s of shift, and a p electron −0.4."]}, "run_times": {"this_property": ["r²SCAN+rVV10 single point with electric field gradients, 2 runs (9 atoms): 23 s (640 k-points) and 39 s (1,375 k-points) on 16 vCPUs (AMD EPYC).", "r²SCAN+rVV10 single point (9 atoms, 315 k-points): 21 s on 16 vCPUs (AMD EPYC).", "Together these used 22 vCPU-minutes."]}}